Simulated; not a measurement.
{"material": "P4/mmm FePt(001) on P6₃/mmc Nd(0001)", "family": "joints between two conductors", "design": {"substrate": "Nd", "film": "FePt", "fit": 1}, "method": "One abrupt interface between two stoichiometric slabs in vacuum, at 0 K, with the film strained to the substrate. Indices are on the axes of each space group's standard setting. Each crystal was relaxed beforehand in r²SCAN+rVV10 in VASP. The learned potential PET-MAD ranked its faces and endings, and with D3 chose the arrangement, and but for magnetic metals and some other magnets set the film's thinning and inner displacements and each slab's far face, which DFT holds as they are. r²SCAN+rVV10 in our DFT code (PAW, 480 eV, dipole correction) relaxed up to 6 Å on each side of the interface, and the same atoms of each slab alone, for up to three pairs of endings. The values are those of the pair with the highest work of separation less the cost of its two cuts, which is the potential's less what the bare slabs gain in DFT.", "check_against_measurements": {"summary": "The works were compared with published values for 30 pairs. The 6 pairs of solid elements, whose values rest on estimated surface energies, were 0.27 J/m² off (root mean square), but the 24 of a metal on a carbide, nitride or boride, mostly measured as liquid drops and then raised by 28% (the median by which the solid metals' calculated surface energies exceed their liquids' measured surface tensions), were 1.3 J/m² too high on average, and their differences hardly beat predicting none (1.15 against 1.26 J/m²). The work functions of 41 faces, nearly all of elements, were 0.31 eV off, and 0.11 eV too low on average. Works between other compounds, and the distance, are unchecked. About a fifth of the library was added after this comparison: most of its magnets, ordered alloys and semimetals, every crystal of over 24 atoms, and those with Pr, Nd or a noble gas.", "properties": {"work of separation": {"bar": "missed, with an error in a change of 1.18 J/m², against a bar of 0.45 and 1.44 for predicting no change", "least_change_taken_as_resolved": "1.45 J/m²"}, "contact potential": {"bar": "missed, with an error in a change of 0.41 eV, against a bar of 0.30 and 0.82 for predicting no change", "least_change_taken_as_resolved": "0.45 eV"}}}, "warnings": ["The 4f electrons of Nd are held in the core, as for a trivalent atom, by pslibrary's PAW files with an added f projector that was set by agreement with VASP.", "Nothing tests whether the two crystals would react, or whether this interface could be grown. Other faces, endings or oxygen contents can give very different values."], "caution": "Some of these results are doubtful; see the notes after them.", "substrate": {"formula": "Nd", "space_group": "P6_3/mmc", "lattice_lengths_A": [3.691, 3.691, 11.843], "face": "(0001)", "cells_in_the_ending": 1, "outer_planes_before_relaxing": "Nd, Nd at 3.0 Å", "bare_work_function_eV": 3.36}, "film": {"formula": "FePt", "space_group": "P4/mmm", "lattice_lengths_A": [2.727, 2.727, 3.709], "face": "(001)", "cells_in_the_ending": 1, "outer_planes_before_relaxing": "Pt, Fe at 1.9 Å", "note": "The lattice lengths are the unstrained crystal's, and the bare levels the strained film's.", "bare_work_function_eV": 5.14}, "fit": "5 cells of FePt(001) on 3 of Nd(0001), with [110] along [11-20], in 35.4 Å² and 52 atoms; the film is strained by −0.5% and −4.3% in the plane and +2.7% along its normal", "values": {"work_of_separation_J_per_m2": 3.73, "shortest_distance_across_A": 2.72, "contact_potential_eV": 1.78}, "standard_errors": {"work_of_separation_J_per_m2": 0.44, "contact_potential_eV": 0.26}, "definitions": {"work_of_separation_J_per_m2": "The energy to part the interface into two relaxed slabs, with the film still strained.", "shortest_distance_across_A": "The shortest distance between an atom of the substrate and one of the film.", "contact_potential_eV": "The film's work function less the substrate's, on the bare faces that join.", "standard_errors": "Rough allowances for tied endings, a field in a slab, charge in r²SCAN's bands or a semimetal's gap on the k-mesh. They aren't statistical, and leave out the method's own error."}, "search": ["the learned potential PET-MAD, with D3's dispersion, relaxed 32 placings of 2 pairs of endings, and has a work of separation of 3.66 J/m² for this one", "Nd ends, before relaxing and in one cell of its face, in Nd, Nd at 3.0 Å", "FePt ends, before relaxing and in one cell of its face, in Pt, Fe at 1.9 Å", "the potential has no spin, and was given La in place of Nd and Cr in place of Fe", "in the search, ferromagnetic FePt kept its bulk's structure throughout"], "other_endings": ["in the same DFT with FePt ending in Fe, Pt at 1.9 Å, which ranks 0.95 J/m² behind: contact potential +1.26 eV and work of separation 2.85 J/m² (its joined cell's furthest atom, of Nd, moved 2.14 Å; less sure, for a rearranged joined cell)", "another pair of endings ties with the first, in this ranking or in the potential's alone, so its values could have come first"], "bonding": "shortest distance across 2.72 Å (Pt–Nd, the film's atom first); contacts within 1.17 times their covalent radii and 0.7 Å of both atoms' shortest: Pt–Nd 33.9 per nm² at 2.72–3.42 Å", "structure": {"cell_A": [[3.691, 0.0, 0.0], [-1.845, 9.589, 0.0], [0.0, 0.0, 38.4]], "symbols": "Nd Nd Nd Nd Nd Nd Nd Nd Nd Nd Nd Nd Fe Pt Fe Pt Fe Pt Fe Pt Fe Pt Fe Pt Fe Pt Fe Pt Fe Pt Fe Pt Fe Pt Fe Pt Fe Pt Fe Pt Fe Pt Fe Pt Fe Pt Fe Pt Fe Pt Fe Pt", "substrate_atoms": 12, "positions_from_the_learned_potential_A": [[0.01, 2.12, 6.95], [-1.83, 9.58, 9.77], [0.25, 1.89, 12.64], [1.37, 1.75, 15.65], [1.86, 5.32, 6.95], [1.86, 3.19, 9.77], [2.27, 5.05, 12.81], [0.37, 5.04, 15.66], [0.01, 8.51, 6.95], [0.02, 6.38, 9.77], [0.56, 8.38, 12.96], [-1.49, 8.06, 15.67], [2.66, 3.64, 31.45], [0.81, 3.64, 29.54], [2.66, 3.64, 27.64], [0.81, 3.64, 25.74], [2.66, 3.64, 23.83], [0.81, 3.64, 21.93], [2.66, 3.64, 20.02], [0.81, 3.64, 18.12], [-1.03, 7.48, 31.45], [0.81, 7.48, 29.54], [-1.03, 7.48, 27.64], [0.81, 7.48, 25.74], [-1.03, 7.48, 23.83], [0.81, 7.48, 21.93], [-1.03, 7.48, 20.02], [0.81, 7.48, 18.12], [0.81, 5.56, 31.45], [-1.03, 5.56, 29.54], [0.81, 5.56, 27.64], [-1.03, 5.56, 25.74], [0.81, 5.56, 23.83], [-1.03, 5.56, 21.93], [0.81, 5.56, 20.02], [-1.03, 5.56, 18.12], [0.81, 1.73, 31.45], [2.66, 1.73, 29.54], [0.81, 1.73, 27.64], [2.66, 1.73, 25.74], [0.81, 1.73, 23.83], [2.66, 1.73, 21.93], [0.81, 1.73, 20.02], [2.66, 1.73, 18.12], [0.81, 9.4, 31.45], [-1.03, 9.4, 29.54], [0.81, 9.4, 27.64], [-1.03, 9.4, 25.74], [0.81, 9.4, 23.83], [-1.03, 9.4, 21.93], [0.81, 9.4, 20.02], [-1.03, 9.4, 18.12]], "relaxed_positions_A": [[0.01, 2.12, 6.95], [-1.83, 9.58, 9.77], [0.04, 2.01, 12.72], [1.42, 1.66, 15.85], [1.86, 5.32, 6.95], [1.86, 3.19, 9.77], [2.11, 5.19, 12.77], [0.41, 4.96, 15.78], [0.01, 8.51, 6.95], [0.02, 6.38, 9.77], [0.29, 8.4, 12.77], [-1.41, 7.94, 15.76], [2.66, 3.63, 31.45], [0.81, 3.63, 29.54], [2.66, 3.63, 27.64], [0.81, 3.63, 25.74], [2.66, 3.63, 23.83], [0.82, 3.64, 21.93], [2.67, 3.66, 20.05], [0.84, 3.6, 18.2], [-1.03, 7.47, 31.45], [0.81, 7.47, 29.54], [-1.03, 7.47, 27.64], [0.81, 7.47, 25.74], [-1.03, 7.47, 23.83], [0.81, 7.46, 21.92], [-1.06, 7.44, 20.02], [0.77, 7.46, 18.09], [0.81, 5.55, 31.45], [-1.03, 5.55, 29.54], [0.81, 5.55, 27.64], [-1.03, 5.55, 25.74], [0.81, 5.55, 23.83], [-1.04, 5.55, 21.93], [0.78, 5.56, 20.02], [-1.08, 5.54, 18.1], [0.81, 1.71, 31.45], [2.66, 1.71, 29.54], [0.81, 1.71, 27.64], [2.66, 1.71, 25.74], [0.81, 1.71, 23.83], [2.67, 1.71, 21.94], [0.85, 1.71, 20.09], [2.72, 1.71, 18.24], [0.81, 9.38, 31.45], [-1.03, 9.38, 29.54], [0.81, 9.38, 27.64], [-1.03, 9.38, 25.74], [0.81, 9.38, 23.83], [-1.03, 9.37, 21.93], [0.82, 9.35, 20.04], [-1.02, 9.4, 18.2]], "largest_force_eV_per_A": 0.165}, "notes_on_the_results": {"warnings": ["The joined cell has rearranged, moving an atom of Nd in Nd by 2.8 Å, and another search could end elsewhere.", "Relaxation hadn't settled in the joined cell (0.17 eV/Å)."]}, "run_times": ["structure search with the learned potential PET-MAD and D3 (52 atoms): 121 s on 16 vCPUs (AMD EPYC).", "r²SCAN+rVV10 relaxation of a slab in our DFT code, 3 runs (52 atoms): 3,910 to 9,237 s each on 16 vCPUs (AMD EPYC, Intel Xeon).", "r²SCAN+rVV10 single point of a slab in our DFT code, 2 runs (12 to 52 atoms): 34 to 8,083 s each on 16 vCPUs (AMD EPYC, Intel Xeon).", "r²SCAN+rVV10 relaxation of a slab in our DFT code (12 atoms): 118 s on 16 vCPUs (Intel Xeon).", "r²SCAN+rVV10 relaxation of a slab in our DFT code, 2 runs (40 atoms): 106 to 169 s each on 16 vCPUs (Intel Xeon).", "r²SCAN+rVV10 single point of a slab in our DFT code, 3 runs (40 to 52 atoms): 236 to 2,184 s each on 16 vCPUs (AMD EPYC, Intel Xeon)."]}